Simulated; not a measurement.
{"material": "amorphous SiO₂/largely crystalline HfO₂ with an oxide layer of 50% Ta and 50% W, at 3.6×10¹⁴ cations/cm²", "family": "thinner and thicker dipole layers between amorphous silica and largely crystalline hafnia", "design": {"dopant": "W", "codopant": "Ta", "share": 50, "cations": 4}, "added_cations_1e14_per_cm2": {"Ta": 1.81, "W": 1.81}, "method": "Learned potentials made this structure. NEP89 quenched the two films, and PET-MAD relaxed them, and then, with every mass set to 25 u, melted the middle of the stack at 5000 K, held it at 3200 K for 4.5 ps, cooled it to 1400 K in 9 ps and then to 100 K, and relaxed it. r²SCAN at 500 eV (PAW, Γ point, dipole correction) then relaxed it for up to 12 steps, towards 0.12 eV/Å. Atoms tagged 0 stayed where the potentials put them, and those tagged 2 moved as one body. The undoped stacks' and crystalline oxides' values were calculated beforehand in the DFT code, with the same PAW files. A threshold shift is the vacuum step of a blank, which is the same stack with a layer of HfO₂, less this stack's. The blank's layer has as many cations as this one. What HSE06 adds to the blank is taken from a blank with eight. No cell was tested for whether bonds still join the silica to the hafnia.", "check_against_measurements": "At this dose the method failed its check. With La, Al and Y, mean shifts from the blank were 0.165 V off, where predicting no shift gives 0.166, though the three came out in the measured order. From the stack with no layer, which wasn't the check's zero, they were 0.05 V off. The measured values were interpolated or scaled from other doses, and the other elements and quantities are unchecked at this one. Measured with Ta alone, in other stacks: about +0.1 V from a cap of unknown dose (Sato et al., VLSI Symposium 2008). No measured shift was compared for W.", "limits": "There is no silicon channel, gate metal or fixed charge, and the layer was put at the interface by hand. The potentials have no explicit long-range electrostatics. PET-MAD's energies favour large dipoles more than r²SCAN's do, so it probably exaggerates differences between layers. The slab's free faces can set its gap. The melt's height is fixed by an assumed volume for each oxide, which the added thickness mostly repeats.", "note": "This is one small glass. Its step scatters from glass to glass by 0.6 to 1.2 V, depending on the layer, so only the mean of many is a prediction. A state's shares are as the DFT code divides it among the atoms, and another division would give other shares.", "zero_of_the_shifts": "The blank only adds HfO₂ to HfO₂, which should shift nothing, yet its vacuum step lies 0.21 ± 0.05 V from that of the stack with no layer, for an unknown cause. So the zero of these shifts is unsure by about that much, and those from the blank were mostly more negative than the measured ones. This layer's mean shift is negative from the blank and positive from the stack with no layer, so the calculation doesn't show which way it moves a threshold.", "threshold_shift_of_all_cells_V": {"mean": -0.165, "standard_error": 0.078, "cells": 126, "mean_from_the_stack_with_no_layer": 0.047}, "r2SCAN": {"vacuum_step_hafnia_less_silica_eV": -3.537, "slab_gap_eV": 2.117, "highest_filled_state_shares": {"O": 0.95, "Si": 0.05, "Hf": 0.0, "W": 0.0, "Ta": 0.0}, "lowest_empty_state_shares": {"O": 0.34, "Si": 0.0, "Hf": 0.11, "W": 0.0, "Ta": 0.54}, "threshold_shift_V": 1.719, "largest_force_left_eV_per_angstrom": 1.112, "dopants": {"Ta": {"effective_coordination_number": 4.41, "oxygen_bond_angstrom": 1.896, "share_of_its_oxygens_on_Si": 0.11, "share_of_its_oxygens_on_Hf": 0.89}, "W": {"effective_coordination_number": 4.36, "oxygen_bond_angstrom": 1.826, "share_of_its_oxygens_on_Si": 0.3, "share_of_its_oxygens_on_Hf": 0.6}}, "Si_O_Si_bridges": 46, "oxygens_on_one_Si": 5, "O_O_bonds": 0}, "structure_from_the_learned_potentials": {"cell_angstrom": [10.5, 10.5, 29.0], "elements": "O O O Si O O Si Si O O O O O O Si O O Si Si O O O Si O O Si Si Si Si O O O Si Si O O O O O O O O O Si O Si O O O O O O Si Si Si O Si O Si O Si O O Si O Si Si O O O O O O O Hf Hf O O O Hf O O O Hf O Hf Hf O O O O Hf O Hf O O Hf O Hf O Hf O O Hf O Hf O O O O O O Hf O O O O Hf Hf Hf O O O O O Hf O Hf O O O Hf Hf Hf O O Hf O Hf O O O O O O O O W Ta O O O W Ta O O O O O", "tags": "010101000100110001111001111100000010100001110011001100111000000011110011212111122111122221111111211112222122122221112211222111121211211221221121111111111111111", "positions_angstrom": [[1.491, 1.993, 9.044], [2.213, 4.27, 10.449], [9.067, 2.102, 5.538], [5.951, 9.519, 10.921], [9.126, 8.83, 7.695], [5.292, 7.008, 18.897], [10.117, 4.784, 8.419], [3.852, 3.66, 6.707], [1.049, 8.034, 7.762], [5.386, 8.143, 10.336], [8.272, 7.332, 5.695], [5.706, 0.946, 8.265], [7.264, 2.104, 10.054], [0.429, 10.205, 8.972], [5.2, 6.271, 7.321], [8.322, 10.027, 5.5], [3.523, 3.583, 8.267], [0.73, 0.828, 10.183], [2.051, 4.5, 12.047], [10.348, 2.153, 10.785], [8.795, 8.841, 12.532], [2.605, 4.09, 5.794], [10.39, 8.672, 8.698], [10.356, 10.353, 11.319], [4.605, 4.608, 14.297], [7.479, 2.387, 11.638], [7.817, 10.058, 13.018], [9.994, 3.642, 11.224], [1.323, 4.971, 6.169], [8.034, 4.657, 5.892], [4.728, 7.453, 6.315], [4.507, 6.543, 8.769], [7.152, 0.854, 9.016], [3.943, 8.838, 6.611], [2.801, 7.837, 10.506], [4.949, 4.838, 6.617], [9.98, 4.714, 9.994], [9.481, 3.463, 7.715], [6.614, 1.457, 5.819], [8.233, 0.871, 7.797], [0.058, 4.29, 5.429], [7.171, 10.02, 9.948], [2.891, 3.456, 12.932], [4.033, 7.921, 9.448], [1.112, 4.947, 7.797], [1.286, 8.006, 6.15], [2.124, 0.467, 11.051], [3.826, 2.342, 10.434], [4.82, 10.1, 6.184], [6.773, 6.34, 7.582], [7.935, 1.046, 12.389], [9.928, 8.011, 10.095], [9.26, 3.594, 6.098], [5.319, 1.043, 6.674], [2.672, 3.011, 9.493], [10.215, 0.762, 17.089], [3.598, 0.996, 11.278], [9.29, 6.03, 7.78], [9.034, 8.709, 6.071], [0.013, 8.662, 5.421], [8.076, 6.075, 6.698], [2.578, 8.879, 5.761], [1.52, 6.485, 5.672], [8.101, 0.973, 6.174], [2.995, 8.509, 13.182], [2.288, 7.558, 12.006], [10.074, 8.818, 11.526], [0.738, 7.922, 12.256], [3.565, 8.89, 8.19], [4.25, 2.17, 6.278], [4.692, 10.474, 10.729], [6.377, 9.497, 12.485], [6.896, 5.366, 22.872], [7.666, 1.944, 17.798], [4.184, 5.604, 22.972], [4.466, 8.793, 19.289], [7.48, 5.218, 17.452], [5.136, 1.697, 17.58], [8.222, 7.278, 18.718], [4.3, 1.701, 23.012], [8.208, 0.252, 23.014], [0.167, 7.182, 19.709], [2.771, 8.872, 18.236], [9.448, 8.743, 19.296], [7.564, 4.05, 19.747], [6.965, 7.294, 22.186], [1.402, 3.56, 21.403], [5.262, 7.316, 23.405], [10.482, 3.484, 22.991], [8.144, 8.04, 16.121], [3.991, 1.232, 12.847], [6.482, 3.595, 17.985], [1.785, 2.433, 17.313], [9.263, 9.62, 15.972], [8.287, 1.27, 20.577], [1.842, 4.545, 15.673], [9.558, 9.074, 22.807], [2.686, 6.821, 19.997], [4.02, 5.417, 19.249], [2.85, 5.84, 17.676], [9.465, 1.549, 18.888], [8.024, 8.052, 23.579], [8.311, 6.176, 21.041], [9.174, 5.103, 22.566], [5.691, 1.95, 21.579], [3.456, 2.535, 18.474], [2.714, 2.11, 21.93], [4.894, 5.391, 21.157], [5.681, 9.178, 17.448], [2.33, 5.016, 22.409], [2.979, 10.493, 23.171], [8.483, 9.007, 21.097], [6.386, 3.872, 21.424], [0.233, 8.739, 17.486], [3.33, 9.444, 20.875], [2.54, 3.909, 19.674], [10.257, 6.763, 23.052], [4.173, 8.93, 22.641], [6.755, 7.163, 17.141], [1.529, 0.052, 17.725], [4.631, 3.651, 23.486], [5.492, 0.011, 23.132], [8.019, 3.291, 22.47], [5.119, 3.532, 19.541], [0.273, 10.377, 19.531], [9.072, 5.45, 19.175], [5.247, 6.805, 15.966], [9.385, 1.795, 22.349], [6.094, 2.962, 12.353], [0.206, 0.346, 22.959], [2.491, 10.266, 15.931], [3.746, 5.587, 15.787], [6.828, 0.111, 21.506], [1.532, 7.206, 18.123], [8.243, 10.052, 18.179], [2.877, 7.344, 22.867], [1.687, 0.214, 21.438], [2.707, 0.901, 19.24], [1.294, 6.821, 21.66], [5.799, 8.765, 21.238], [0.284, 1.928, 20.816], [10.476, 5.003, 20.907], [0.836, 8.79, 21.775], [5.767, 0.068, 19.607], [2.291, 7.337, 15.77], [8.022, 10.311, 14.617], [9.986, 3.443, 18.542], [0.6, 3.925, 16.799], [6.423, 0.344, 17.912], [0.473, 4.279, 12.358], [0.236, 9.189, 14.709], [0.119, 5.63, 17.587], [4.664, 2.895, 13.507], [2.045, 8.875, 14.784], [5.164, 2.159, 14.978], [8.495, 3.61, 11.849], [9.87, 3.428, 15.76], [4.623, 4.313, 17.301], [2.531, 6.017, 12.431]]}, "structure_after_r2SCAN": {"cell_angstrom": [10.5, 10.5, 29.0], "elements": "O O O Si O O Si Si O O O O O O Si O O Si Si O O O Si O O Si Si Si Si O O O Si Si O O O O O O O O O Si O Si O O O O O O Si Si Si O Si O Si O Si O O Si O Si Si O O O O O O O Hf Hf O O O Hf O O O Hf O Hf Hf O O O O Hf O Hf O O Hf O Hf O Hf O O Hf O Hf O O O O O O Hf O O O O Hf Hf Hf O O O O O Hf O Hf O O O Hf Hf Hf O O Hf O Hf O O O O O O O O W Ta O O O W Ta O O O O O", "tags": "010101000100110001111001111100000010100001110011001100111000000011110011212111122111122221111111211112222122122221112211222111121211211221221121111111111111111", "positions_angstrom": [[1.491, 1.993, 9.044], [2.135, 4.296, 10.389], [9.067, 2.102, 5.538], [6.054, 9.506, 10.901], [9.126, 8.83, 7.695], [5.775, 7.013, 18.296], [10.117, 4.784, 8.419], [3.852, 3.66, 6.707], [1.049, 8.034, 7.762], [5.24, 8.226, 10.395], [8.272, 7.332, 5.695], [5.706, 0.946, 8.265], [7.223, 2.044, 10.12], [0.324, 10.234, 8.964], [5.2, 6.271, 7.321], [8.322, 10.027, 5.5], [3.523, 3.583, 8.267], [0.778, 0.809, 10.132], [1.931, 4.486, 11.976], [10.38, 2.128, 10.799], [9.067, 8.932, 12.789], [2.605, 4.09, 5.794], [10.39, 8.672, 8.698], [10.563, 10.385, 11.44], [4.758, 4.608, 13.678], [7.402, 2.297, 11.712], [7.882, 10.031, 13.08], [9.907, 3.594, 11.209], [1.323, 4.971, 6.169], [8.034, 4.657, 5.892], [4.728, 7.453, 6.315], [4.507, 6.543, 8.769], [7.152, 0.854, 9.016], [3.943, 8.838, 6.611], [2.664, 7.628, 10.273], [4.949, 4.838, 6.617], [9.895, 4.677, 9.989], [9.481, 3.463, 7.715], [6.614, 1.457, 5.819], [8.233, 0.871, 7.797], [0.058, 4.29, 5.429], [7.254, 9.944, 9.878], [2.695, 3.319, 12.818], [3.997, 7.904, 9.401], [1.112, 4.947, 7.797], [1.286, 8.006, 6.15], [2.296, 0.225, 10.714], [3.756, 2.386, 10.502], [4.82, 10.1, 6.184], [6.773, 6.34, 7.582], [8.018, 0.976, 12.412], [9.978, 8.082, 10.177], [9.26, 3.594, 6.098], [5.319, 1.043, 6.674], [2.645, 3.03, 9.477], [10.881, 0.773, 16.602], [3.648, 0.913, 11.157], [9.29, 6.03, 7.78], [9.034, 8.709, 6.071], [0.013, 8.662, 5.421], [8.076, 6.075, 6.698], [2.578, 8.879, 5.761], [1.52, 6.485, 5.672], [8.101, 0.973, 6.174], [3.427, 8.407, 12.672], [2.406, 7.438, 11.826], [10.244, 8.861, 11.613], [0.943, 7.933, 12.286], [3.565, 8.89, 8.19], [4.25, 2.17, 6.278], [5.018, 10.703, 10.783], [6.549, 9.339, 12.458], [7.451, 5.334, 22.261], [8.32, 1.929, 17.289], [4.739, 5.571, 22.361], [5.136, 8.866, 18.64], [8.053, 5.222, 16.906], [5.896, 1.738, 16.846], [8.708, 7.329, 18.158], [4.856, 1.668, 22.4], [8.763, 0.22, 22.403], [0.66, 7.172, 19.147], [3.333, 8.782, 17.727], [9.998, 8.743, 18.705], [8.147, 4.021, 19.19], [7.521, 7.262, 21.574], [1.957, 3.527, 20.792], [5.818, 7.284, 22.794], [11.037, 3.451, 22.38], [8.781, 7.904, 15.534], [3.798, 1.054, 12.784], [7.096, 3.569, 17.442], [2.248, 2.662, 16.645], [9.804, 9.551, 15.52], [8.906, 1.204, 19.985], [2.159, 4.841, 14.984], [10.114, 9.042, 22.196], [3.134, 6.667, 19.414], [4.552, 5.349, 18.657], [3.316, 5.752, 17.078], [10.113, 1.604, 18.293], [8.58, 8.02, 22.967], [8.866, 6.144, 20.43], [9.729, 5.071, 21.954], [6.246, 1.918, 20.967], [4.049, 2.623, 17.486], [3.27, 2.078, 21.319], [5.45, 5.358, 20.546], [6.251, 9.125, 16.817], [2.885, 4.984, 21.798], [3.534, 10.46, 22.56], [9.038, 8.975, 20.486], [6.941, 3.84, 20.812], [0.745, 8.698, 16.936], [3.919, 9.479, 20.247], [3.141, 3.796, 19.027], [10.812, 6.731, 22.44], [4.729, 8.898, 22.03], [7.31, 7.119, 16.538], [2.158, -0.048, 17.169], [5.186, 3.618, 22.875], [6.047, -0.021, 22.52], [8.574, 3.258, 21.859], [5.714, 3.503, 18.919], [0.968, 10.309, 19.001], [9.606, 5.468, 18.57], [5.811, 6.802, 15.306], [9.941, 1.763, 21.737], [6.016, 2.6, 12.548], [0.762, 0.314, 22.348], [3.285, 10.302, 15.473], [4.205, 5.748, 15.224], [7.383, 0.078, 20.895], [2.058, 7.162, 17.584], [8.89, 10.003, 17.464], [3.432, 7.312, 22.256], [2.243, 0.182, 20.827], [3.483, 0.931, 18.332], [1.849, 6.789, 21.049], [6.354, 8.732, 20.627], [0.856, 1.908, 20.196], [11.037, 4.978, 20.316], [1.391, 8.758, 21.163], [6.52, 0.041, 18.87], [2.8, 7.508, 15.291], [8.041, 10.357, 14.73], [10.503, 3.522, 17.963], [1.06, 4.044, 16.143], [7.1, 0.315, 17.071], [0.371, 4.311, 12.319], [0.881, 9.573, 14.369], [0.575, 5.722, 17.007], [4.364, 2.791, 13.418], [2.63, 9.06, 14.289], [4.243, 2.365, 15.104], [8.42, 3.526, 11.878], [10.302, 3.447, 15.185], [5.209, 4.389, 16.734], [2.568, 5.93, 12.396]]}, "run_times": ["melt and quench of 2 cells with the learned potential PET-MAD, 64 runs (159 atoms): 2,509 to 5,052 s each on 4 vCPUs (AMD EPYC, Intel Xeon).", "r²SCAN relaxation, 128 runs (159 atoms): 104 to 680 s each on 16 vCPUs (AMD EPYC, Intel Xeon).", "HSE06 single point, 4 runs (159 atoms): 399 to 726 s each on 16 vCPUs (AMD EPYC)."]}